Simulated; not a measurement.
{"formula": "WMo3", "space_group": "Cm", "property": "Bader charges", "method": {"name": "r²SCAN, with Bader's analysis of the density", "program": "our DFT code", "known_error": "In our tests on over 100 crystals, our DFT code's and VASP's mean charges of an element differed by 0.01 e in the median, and by about 0.3 e at most, in perchlorates, where our DFT code's match a calculation with all the electrons."}, "notes": ["Sites are numbered by element in the order of the structure's list, and are given only where an element's atoms differ by 0.05 e or more.", "A Bader charge is not an oxidation state: in a salt it's usually smaller, and in an alloy it also counts how the atoms share the space.", "Our own script averages the atoms' charges, and gives any maximum of the density on a bond between two like atoms of a non-metal or metalloid to those atoms.", "Electrons between the atoms, as in an electride, count as an atom's unless the density has a maximum there.", "The values leave out spin–orbit coupling."], "structure": {"cell": {"a": 8.927, "b": 8.926, "c": 6.306, "beta": 90}, "sites": [["W", "2a", 0, 0, 0], ["W", "2a", 0.0001, 0, 0.5004], ["W", "2a", 0.2505, 0, 0.2505], ["W", "2a", 0.5005, 0, 0], ["Mo", "2a", 0.2504, 0, 0.7502], ["Mo", "2a", 0.5004, 0, 0.5004], ["Mo", "2a", 0.7501, 0, 0.2505], ["Mo", "2a", 0.7502, 0, 0.7501], ["Mo", "4b", 0.0003, 0.2501, 0.2504], ["Mo", "4b", 0.0003, 0.2502, 0.7501], ["Mo", "4b", 0.2503, 0.2502, 0.0001], ["Mo", "4b", 0.2503, 0.2502, 0.5004]], "relaxed_in": "r²SCAN", "starting_structure": "a calculated one from the Alexandria database"}, "values": {"mean_charges_e": {"W": -0.15, "Mo": 0.05}, "charges_of_unlike_sites_e": {"Mo1": 0.07, "Mo2": 0.05, "Mo3": 0.02, "Mo4": 0.02, "Mo5": 0.07, "Mo6": 0.02, "Mo7": 0.09, "Mo8": 0.04}, "mean_basin_volumes_Å3": {"W": 16.7, "Mo": 15.4}}, "ground_state": {"method": "r²SCAN", "program": "our DFT code", "energy_above_hull_meV_per_atom": 4, "magnetic_order": "none"}, "run_times": {"this_property": ["Our DFT code, r²SCAN single point with Bader charges (16 atoms, 360 k-points): 58 s on 16 vCPUs (AMD EPYC)."]}}